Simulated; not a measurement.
{"what": "Modifying a surface, as before an etch: added HBr, on bare bixbyite Y₂O₃(111)", "coverage": "6 HBr molecules in the cell, which is 3.1 per nm², or 6 for each (1×1) cell of the unreconstructed face", "series": "The coverage changes, through 1, 3, 6, 9, 12 and 18 in the cell.", "method": "Plane-wave PAW DFT in our DFT code, with a smooth cutoff centred on 570 eV, a Γ-centred 2×2 mesh, a dipole correction, and Gaussian smearing of 0.02 eV, extrapolated to zero. Slabs and gases were relaxed in r²SCAN+rVV10. RPBE, rev-vdW-DF2 and HSE06 are single points on the r²SCAN+rVV10 structures and lattice, and of those only rev-vdW-DF2 has dispersion. The cell keeps the untreated lattice, so a modified layer can be strained. Energies have no zero-point, thermal or spin–orbit terms, and none is a barrier. Each slab's energy had a search for lower electronic states, spin-polarised ones included (a lighter one in HSE06). Each gas is the lowest of a few shapes, in each functional's own lowest spin, which needn't be the measured ground state.", "starting_surface": "Y₄₈O₇₂, over 194.0 Å². The slab was cut from the bulk crystal, with 3 trilayers, of which the lowest is held. Its back is bare and relaxed.", "search": "Basin hopping with short anneals, on the learned potentials PET-MAD-XS and PET-MAD-S (1.6), which have no spin, tried 12,264 structures, with the added atoms on the surface, in its bonds and beneath it. From the lowest, 200 more were tried on another learned potential. The lowest structures with other added elements were also tried here, first on a learned potential. The surface's own atoms could move, but none was added or lost. A structure didn't count if a molecule had come off (but for a hydride that hydrogen bonds hold), if two like added atoms had bonded, if one lay among the held atoms, or if it stood over 6 Å above the starting top. DFT calculated 17 of them and relaxed 11, with PET-MAD-S choosing the optimiser's steps. The lowest in this cell needn't be the real surface's form, nor one that it can reach.", "known_errors": "This surface's values haven't been checked against measurements. On elemental metals, r²SCAN+rVV10 overbound 14 measured adatoms by a mean 12% of their bonds (0.41 eV), and RPBE erred by 5%. Against nine measured enthalpies of reactions among main-group gases, the bare electronic energies were off by a mean 2% (0.16 eV) in r²SCAN+rVV10, 8% in RPBE, 5% in rev-vdW-DF2 and 2% in HSE06. Against four of tungsten's fluorides, which also lack spin–orbit coupling, r²SCAN+rVV10 overbound by a mean 7% (0.9 eV). Removal energies haven't been checked against measurements, and aren't etch rates. They can jump by several eV between coverages, with how well the hole heals. Of about 1,600 whose remaining atoms another calculation also reached, a fifth were over 10% lower with the rest in its lowest known form. RPBE's removal energies can be far below the others'. In one test each on Si, TiN and HfO₂, relaxing the slabs in RPBE at its own volume raised them by 1, 5 and 19% (up to 0.65 eV), which closed under a fifth of that difference. A second search, twice as hard and from another seed, ended over 0.05 eV a cell above or below the first in 3 of 78 plain overlayers, and in 33 of 76 rebuilt layers. Those 33 differed by a median 3% of the mean reaction energy (0.04 eV), and four by over 10%. On the same structures and one k-point, VASP differed from our DFT code by a mean 0.7% in both 173 reaction energies (0.01 eV) and 100 removal energies (0.03 eV). Lower structures can still have been missed. A rebuilt layer's shift of levels depends on the structure that its search ended in, which all the methods share. In 76 such layers a second search moved it by a mean 22% (0.24 eV) in r²SCAN+rVV10, and by up to 2 eV, with a change of sign. It moved 78 plain overlayers' shifts by a mean 4%, and seven of those by 0.05 to 0.5 eV.", "lowest_structure_in_r²SCAN+rVV10": "Back bonds broken in the cell: 2. Added atoms that lie beneath a neighbour, other than H on N, O or a halogen: 0. Still whole: 0 of the 6 HBr. New bonds among the surface's own atoms: 4 Y–O.", "reaction_energies_eV (negative is downhill)": [{"reaction": "HBr(g) → HBr(surface, split or whole)", "mean_from_the_starting_surface": {"r²SCAN+rVV10": -2.98, "RPBE": -2.03, "rev-vdW-DF2": -2.64, "HSE06": -2.63}, "methods_on_its_sign": "they agree", "mean_from_3_to_6_in_the_cell": {"r²SCAN+rVV10": -2.43, "RPBE": -1.38, "rev-vdW-DF2": -2.1, "HSE06": -2.03}}], "taking_off_an_atom": {"about": "The energy to take one atom of the surface into the gas, alone or with ligands from within 5 Å. PET-MAD-S ranked up to 12 unlike atoms that have enough within that reach, mostly with only their own and the nearest others, and DFT relaxed what the easiest of those left behind. That had no further search, so each value is an upper bound on its reaction's energy in this cell. A lone atom was taken from a modified site. Bonds and moves are net changes, since a like atom can drop into the hole. Only these products were tried.", "from_this_surface": [{"leaves_as": "YBr₃(g)", "its_unpaired_electrons_in_r²SCAN+rVV10": 0, "energy_eV": {"r²SCAN+rVV10": 7.95, "RPBE": 4.63, "rev-vdW-DF2": 7.15, "HSE06": 6.37}, "methods_on_the_sign": "they agree", "bonds_cut": {"Y–O": 6, "Y–Br": 8}, "its_ligands": "It had 1 of its 3 ligands, and took 2 from other atoms.", "atoms_tried": 6, "largest_move_of_the_rest_Å": 2.17}, {"leaves_as": "H₂O(g)", "its_unpaired_electrons_in_r²SCAN+rVV10": 0, "energy_eV": {"r²SCAN+rVV10": 2.01, "RPBE": 1.05, "rev-vdW-DF2": 1.74, "HSE06": 1.63}, "methods_on_the_sign": "they agree", "bonds_cut": {"Y–O": 4, "O–H": 2}, "its_ligands": "It had none of its 2 ligands, and took 2 from other atoms.", "atoms_tried": 12, "largest_move_of_the_rest_Å": 0.66}]}, "the_modified_layer": {"about": "All in r²SCAN+rVV10, as means over each group. For the surface's own atoms, two numbers are the values before and after the modification. Bonds are judged by distance. A back bond joins two of the starting surface's atoms, other than H and terminal groups, and counts as broken once it's 25% longer or another atom has gone into it. ICOHP (more negative for a stronger covalent bond, and not a bond energy) and the bond order ICOBI come from our DFT code's own, still provisional projection, and compare only between bonds of the same elements. Bader's charges are left out where their basins are in doubt. Löwdin's depend on the projection, and show only trends. An H on an anion can lie near enough to Y to count as bonded to it, here and in the removals, which is only a contact.", "added_atoms": [{"atoms": "6 Br, bonded to 3 Y", "height_over_those_Å": 2.05, "Bader_charge_e": -0.77, "Löwdin_charge_e": -0.36, "Br–Y": {"length_Å": 3.032, "range_Å": [2.9, 3.21], "ICOHP_eV": -2.02, "ICOBI": 0.32}}, {"atoms": "6 H, bonded to 1 O", "height_over_those_Å": 0.95, "Bader_charge_e": 0.58, "Löwdin_charge_e": 0.4, "H–O": {"length_Å": 0.963, "ICOHP_eV": -9.33, "ICOBI": 0.81}}], "lowest_and_highest_added_atom_over_the_starting_top_Å": [0.78, 1.08], "mean_distance_to_the_nearest_like_added_atom_Å": {"H": 4.09, "Br": 3.84}, "the_surface's_atoms": [{"atoms": "6 O, bonded to 1 H of the added atoms", "rise_Å": 0.33, "Bader_charge_e": [-1.45, -1.36], "change_of_Löwdin_charge_e": 0.0, "back_bonds_an_atom": {"before": 3.0, "kept": 3.0}, "kept_back_bonds": {"to": "Y", "length_Å": [2.198, 2.413], "ICOHP_eV": [-4.46, -2.69], "ICOBI": [0.613, 0.324]}}, {"atoms": "8 Y, bonded to 1 Br of the added atoms", "rise_Å": -0.07, "Bader_charge_e": [2.19, 2.21], "change_of_Löwdin_charge_e": -0.02, "back_bonds_an_atom": {"before": 5.2, "kept": 5.2, "new": {"O": 0.2}}, "kept_back_bonds": {"to": "O", "length_Å": [2.26, 2.304], "ICOHP_eV": [-3.86, -3.44], "ICOBI": [0.529, 0.456]}}, {"atoms": "5 Y, bonded to 2 Br of the added atoms", "rise_Å": 0.14, "Bader_charge_e": [2.18, 2.19], "change_of_Löwdin_charge_e": -0.07, "back_bonds_an_atom": {"before": 5.0, "kept": 4.6, "broken": 0.4}, "kept_back_bonds": {"to": "O", "length_Å": [2.225, 2.269], "ICOHP_eV": [-4.04, -3.67], "ICOBI": [0.557, 0.492]}}], "broken_back_bonds_in_the_cell": 2}, "levels_eV": {"about": "The edges are the highest filled and lowest empty levels on the mesh, from the vacuum over the top face. The whole slab's are often states of its untreated back, so the upper half's take only levels with a third or more of their weight above about the starting slab's middle, and can jump by 1 eV or more as a level crosses that share. They are a thin slab's, which may be surface states, and aren't the bulk's ionisation energy or electron affinity.", "edges": {"r²SCAN+rVV10": {"before": {"whole_slab": [-5.7, -2.19], "upper_half": [-5.7, -2.19]}, "after": {"whole_slab": [-6.06, -2.63], "upper_half": [-6.53, -1.96]}}, "HSE06": {"before": {"whole_slab": [-6.37, -1.99], "upper_half": [-6.37, -1.99]}, "after": {"whole_slab": [-6.73, -2.44], "upper_half": [-7.24, -1.69]}}}, "rise_of_the_vacuum_level_over_the_held_atoms'_potential": {"r²SCAN+rVV10": 0.44, "RPBE": 0.47, "rev-vdW-DF2": 0.36, "HSE06": 0.45}}, "other_structures": {"others_that_r²SCAN+rVV10_relaxed_to_within_0.01_to_0.2_eV_a_cell": 4, "some_with_other_sites_or_bonds (which needn't be the next lowest)": [{"r²SCAN+rVV10_energy_above_this_one_eV_a_cell": 1.12, "added_atoms": "6 H bonded to 1 O; 4 Br bonded to 3 Y; 2 Br bonded to 1 Y. Broken bonds of the surface's own: 0."}]}, "structure": {"about": "Relaxed in r²SCAN+rVV10, in Cartesian Å, and without its 62 deepest atoms.", "cell": [[14.966, 0.0, 0.0], [-7.483, 12.961, 0.0], [0.0, 0.0, 28.0]], "added": ["Br -3.79 8.76 11.12", "H -5.48 12.25 11.11", "Br 7.31 8.85 11.11", "H 5.78 11.75 11.11", "Br 1.99 12.01 11.11", "Br 3.69 1.88 11.10", "Br 1.85 5.39 11.10", "H 3.75 8.83 11.01", "H -2.03 11.90 11.01", "H 5.86 5.26 11.00", "Br 0.01 8.68 10.97", "H -2.11 5.09 10.81"], "others": ["O -5.65 12.03 10.19", "O 5.74 11.94 10.16", "O 3.80 8.75 10.06", "O -1.99 11.92 10.05", "O 5.83 5.33 10.04", "O -0.04 2.04 9.95", "O -2.07 5.21 9.86", "O 11.41 2.34 9.70", "O 7.48 2.35 9.69", "O 9.39 5.28 9.51", "Y 1.76 3.12 9.27", "Y -5.70 9.92 9.23", "Y 11.35 0.17 9.21", "Y 9.42 3.08 9.16", "Y 5.54 3.14 9.11", "Y 7.61 6.59 9.11", "Y 11.11 6.58 9.08", "Y 0.02 0.10 9.08", "Y 3.87 6.56 8.99", "Y 7.36 0.18 8.98", "Y -0.12 6.45 8.93", "Y -1.81 9.88 8.93", "Y 1.97 9.70 8.92", "Y -1.67 3.05 8.91", "Y 5.54 9.83 8.80", "Y -3.79 12.88 8.77", "O -1.95 7.73 8.52", "O 1.81 7.44 8.51", "O 0.15 10.85 8.50", "O 5.77 7.67 8.47", "O 3.55 4.27 8.41", "O 9.36 7.92 8.38", "O 5.39 1.14 8.38", "O 9.48 0.81 8.29", "O 0.26 4.31 8.28", "O 3.72 11.05 8.28", "O -3.92 10.67 8.28", "O 7.57 10.83 8.11", "O 1.87 1.12 8.07", "O 13.19 0.87 7.99", "O 7.53 6.22 7.00", "O 5.86 3.42 6.99", "O 9.30 3.39 6.99", "O 11.27 6.17 6.92", "O 3.89 6.66 6.78", "O 7.23 0.06 6.73", "O -2.02 3.50 6.72", "O -0.23 6.54 6.66", "O 1.94 9.53 6.66", "O -1.73 9.88 6.65", "O 5.42 9.57 6.58", "O -3.51 12.85 6.52", "Y -2.11 7.71 6.22", "Y 1.84 7.29 6.20", "Y 0.25 10.94 6.20", "Y 3.96 4.48 6.19", "Y 9.38 7.28 6.17", "Y 9.11 1.19 6.14"]}, "run_times": ["r²SCAN+rVV10 relaxation of the starting surface in our DFT code, with other functionals' single points (120 atoms): 1,367 s on 16 vCPUs (Intel Xeon).", "r²SCAN+rVV10 relaxations of a gas in our DFT code, with other functionals' single points, 3 runs (2 to 4 atoms): 116 to 800 s each on 8 vCPUs (AMD EPYC).", "relaxations with the treatment undone, on the learned potential PET-MAD-S (1.6): 77 s on 16 vCPUs (AMD EPYC 9755).", "HSE06 single points in our DFT code, from r²SCAN+rVV10's states (120 atoms): 60 s on one H200.", "basin hopping on the learned potentials PET-MAD-XS and PET-MAD-S (1.6), 2 runs (132 atoms): 2,830 to 4,837 s each on 16 vCPUs (AMD EPYC, Intel Xeon).", "random changes to structures, with no calculation: 6 s on 4 vCPUs (AMD EPYC).", "relaxations with a learned potential, and not DFT, 2 runs (132 atoms): 4 to 17 s each on one shared H100.", "r²SCAN+rVV10 relaxations of a coverage's candidates in our DFT code, with other functionals' single points (132 atoms): 6,727 s on 16 vCPUs (Intel Xeon).", "r²SCAN+rVV10 relaxations of the surfaces that products leave behind, in our DFT code, with other functionals' single points (128 atoms): 1,728 s on 16 vCPUs (AMD EPYC).", "HSE06 single points in our DFT code, from r²SCAN+rVV10's states (132 atoms): 162 s on one H100."]}